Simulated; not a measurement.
{"formula": "VP3O9", "space_group": "P2_12_12_1", "property": "magnetic ground state among collinear orders", "method": {"name": "r²SCAN+U (U = 1 eV on V)", "program": "dft", "known_error": "On oxides and halides with a U in our tests, it told rightly whether a magnet has a net moment or is an antiferromagnet in 158 of 184, missed measured ordered moments by 0.3 μB on average, and gave an order to 10 of 11 that really have none. Its competing phases and elements may have used any of our builds. Put on one zero, their energies agreed within 0.13 meV per atom in nine of ten, but about one magnetic run in fifty ended in another state."}, "notes": ["The moments are spins alone, and a site's is that within a sphere whose radius is about 0.4 of its atom's shortest bond.", "In our tests on oxides, the gap in r²SCAN with a U missed measured ones by 0.5 eV on average, and was about as often too wide as too narrow."], "caution": "Some of these results are doubtful; see the notes after them.", "structure": {"cell": {"a": 8.438, "b": 8.48, "c": 8.566}, "sites": [["V", "4a", 0.1315, 0.1421, 0.1499], ["P", "4a", 0.0325, 0.6793, 0.6896], ["P", "4a", 0.1832, 0.5121, 0.1899], ["P", "4a", 0.2013, 0.1945, 0.5504], ["O", "4a", 0.0422, 0.2244, 0.6461], ["O", "4a", 0.0947, 0.1232, 0.9164], ["O", "4a", 0.1021, 0.3725, 0.1193], ["O", "4a", 0.1012, 0.5922, 0.3227], ["O", "4a", 0.135, 0.8119, 0.6366], ["O", "4a", 0.1429, 0.5346, 0.7444], ["O", "4a", 0.1544, 0.1635, 0.3864], ["O", "4a", 0.1927, 0.917, 0.1347], ["O", "4a", 0.2185, 0.6348, 0.054]], "relaxed_in": "r²SCAN+U (U = 1 eV on V)", "starting_structure": "a calculated one from the Materials Project"}, "values": {"magnetic_order": "ferromagnetic", "kind_of_order_is_decided_in_this_method": false, "net_moment_μB_per_formula_unit": 2.0, "magnetisation_T": 0.15, "site_moments_μB": {"V": 1.56}, "list_of_orders": [{"order": "parallel spins", "energy_meV_per_magnetic_atom": 0}, {"order": "spins opposed in none of the V–V pairs at 5.08 Å, half at 5.27 Å and half at 5.31 Å", "energy_meV_per_magnetic_atom": 0.2}, {"order": "spins opposed in half of the V–V pairs at 5.08 Å, none at 5.27 Å and half at 5.31 Å", "energy_meV_per_magnetic_atom": 0.2}, {"order": "spins opposed in half of the V–V pairs at 5.08 Å, half at 5.27 Å and all at 5.31 Å", "energy_meV_per_magnetic_atom": 0.3}, {"order": "spins opposed in all of the V–V pairs at 5.08 Å, none at 5.27 Å and all at 5.31 Å", "energy_meV_per_magnetic_atom": 0.3}]}, "ground_state": {"method": "r²SCAN+U", "program": "dft", "energy_above_hull_meV_per_atom": 9}, "notes_on_the_results": {"notes": ["By their coarse meshes of k-points, the list's energies can be several meV off.", "The lowest orders that were compared lie within 1 meV per magnetic atom of each other, so in this method the crystal would order only below about 10 K, if at all, unless other pairs of spins couple more strongly.", "The crystal lies 9 meV per atom above another structure of this formula, a measured one (COD 1530419) in space group Cc.", "The magnetic order is undecided, since the lowest states are too close to rank with confidence. One of them has opposed spins and no net moment, and the values are for another.", "This is the lowest state found from 12 collinear starts. The list's distances and energies, per V, are from rougher runs with fewer k-points, on the structure relaxed from parallel spins. The gap depends on the order: in r²SCAN+U and on the same k-points, another state, with opposed spins and no net moment, has a gap that is 0.09 eV wider. The list leaves out further states, from +0.3 up.", "The electrons with a U may settle in several states, and this is the lowest that a search found in this cell."]}}